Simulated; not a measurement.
{"formula": "Rb2PdI2Br4", "space_group": "I4/mmm", "property": "spin–orbit splittings at the band edges", "method": {"name": "r²SCAN with spin–orbit coupling", "program": "dft", "known_error": "In our tests on 11 semiconductors with no atom heavier than tellurium, r²SCAN's split-off energies were typically 5% under the measured ones (in Carrier and Wei, arXiv:cond-mat/0403409), while its gaps are usually too narrow, and its spin splittings have had only one test against measurement (Sakano et al., arXiv:1205.3005)."}, "notes": ["The bands, and so the gap, were made self-consistent with spin–orbit coupling, with no atom moved.", "The crystal has an inversion, which with time reversal keeps every level twofold, so no band's spins are split.", "Coordinates of k are in the reciprocal axes of the conventional cell.", "The remaining notes are on the crystal's structure and ground state.", "With spin–orbit coupling a gap in r²SCAN+rVV10 is usually too narrow, so it needn't be nearer the real one than the gap without."], "caution": "The crystal's structure or ground state is in some doubt; see the notes after the results.", "values": {"r²SCAN_gap_without_the_coupling_eV": 0.5, "r²SCAN_gap_with_the_coupling_eV": 0.29, "valence_top_at": "Γ", "conduction_bottom_at": "zone-boundary point k = (0, 0, 1)", "valence_spin_splitting_meV": 0, "valence_spin_splitting_coefficient_α_eV_Å": 0, "conduction_spin_splitting_meV": 0, "conduction_spin_splitting_coefficient_α_eV_Å": 0}, "structure": {"cell": {"a": 8.266, "c": 8.796}, "sites": [["Rb", "4d", 0, 0.5, 0.25], ["Pd", "2a", 0, 0, 0], ["I", "4e", 0, 0, 0.3364], ["Br", "8h", 0.2101, 0.2101, 0]], "relaxed_in": "r²SCAN+rVV10", "starting_structure": "a measured one from the Crystallography Open Database"}, "ground_state": {"method": "r²SCAN+rVV10", "program": "dft", "energy_above_hull_meV_per_atom": 7, "magnetic_order": "none"}, "notes_on_the_results": {"notes": ["Without the coupling, the valence edge at Γ has three levels within 226 meV. With it, the second pair of levels there lies 251 meV lower than the first, and the third 674 meV lower. The closest fit to one threefold level has a split-off energy of 517 meV. That doesn't count as a value, since the fit misses one of the levels by 64 meV.", "Without the coupling, the conduction edge isn't a threefold level that lies clear of the other bands, so it gets no split-off energy.", "The remaining notes are on the crystal's structure and ground state.", "Its volume ends 6% smaller than in the measured structure from which it began, which is beyond the usual error.", "In r²SCAN+rVV10, a gap as narrow as this crystal's is often half the real one, or less."]}, "run_times": {"this_property": ["r²SCAN single point, 2 runs (9 atoms): 8 s (32 k-points) and 11 s (5×5×5 k-mesh) on 4 vCPUs (AMD EPYC).", "r²SCAN single point with band energies, 2 runs (9 atoms, 72 k-points): 10 s (bands at 10 k-points) and 24 s (bands at 57 k-points) on 4 vCPUs (AMD EPYC).", "r²SCAN+SOC single point with band energies (9 atoms, 75 k-points, with a search for the band edges over many further k-points): 13 s on 16 vCPUs (AMD EPYC).", "Together these used 7.0 vCPU-minutes."]}}